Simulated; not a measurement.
{"formula": "TaWMo2", "space_group": "Immm", "property": "orbital make-up of the electronic states", "method": {"name": "r²SCAN, with Löwdin's projections of the states", "program": "our DFT code", "known_error": "In our tests on 61 crystals, our DFT code and VASP agreed within 0.05 eV on a centre and 1 point on a share nine times in ten, but another choice of orbitals often changes a share by 10 to 60% of itself, and typically moves a centre by 0.1 eV, or by 0.3 for an early metal's d and 0.7 for a metal's p."}, "notes": ["Our DFT code projects the states on free atoms' orbitals, made orthogonal by Löwdin's method, and our own script averages over energy, so counts and shares are approximate.", "A shell's centre is the mean energy of the middle 80% of its filled states, over all its element's atoms, and its marks are the means around their 10% and 90% points. Its count includes its share of the bonds, so a formally empty shell has one too.", "Energies are from the Fermi level, and states are counted down to −17 eV. A shell may have gaps between its marks, so its centre is a mean and needn't be a level. Weight in a distant band can pull a mark far out, and the centre too.", "Densities of states are of both spins, and are converged to about 5%, except beside narrow peaks and in dips. Those at the Fermi level are averaged over about 0.1 eV, so beside a steep edge they take in its tail.", "The rest of the states lies in shells that aren't named, such as most elements' outer s, or in no orbital, as between the atoms. Most metals' empty p shells aren't projected on, so their neighbours' counts and shares take in part of that weight.", "These states are calculated without spin–orbit coupling, which would split Ta 5d and W 5d."], "caution": "The crystal's structure or ground state is in some doubt; see the notes after the results.", "structure": {"cell": {"a": 3.189, "b": 4.522, "c": 8.992}, "sites": [["Ta", "2a", 0, 0, 0], ["W", "2c", 0.5, 0.5, 0], ["Mo", "4j", 0.5, 0, 0.2532]], "relaxed_in": "r²SCAN", "starting_structure": "a calculated one from the Alexandria database"}, "values": {"filled_shells": {"Ta 5d": {"electrons_per_atom": 3.9, "centre_eV": -2.5, "lower_mark_eV": -4.6, "upper_mark_eV": -0.8}, "W 5d": {"electrons_per_atom": 4.9, "centre_eV": -2.59, "lower_mark_eV": -4.5, "upper_mark_eV": -0.9}, "Mo 4d": {"electrons_per_atom": 5.2, "centre_eV": -2.6, "lower_mark_eV": -4.5, "upper_mark_eV": -0.9}}, "states_at_the_fermi_level_per_eV_per_atom": 0.38, "mean_states_per_eV_per_atom_in_ranges_from_the_fermi_level": {"−1.5 to 0 eV": 0.93, "−0.3 to 0 eV": 0.41, "0 to 0.3 eV": 0.4, "0 to 1.5 eV": 0.6}, "shares_at_the_fermi_level_percent": {"Mo 4d": 44, "Ta 5d": 18, "W 5d": 16, "the rest": 21}, "states_at_the_fermi_level_per_eV_per_atom_of_its_element": {"Ta 5d": 0.27, "W 5d": 0.25, "Mo 4d": 0.34}}, "ground_state": {"method": "r²SCAN", "program": "our DFT code", "energy_above_hull_meV_per_atom": 39, "magnetic_order": "none"}, "notes_on_the_results": {"notes": ["Within 1.5 eV of the Fermi level the density of states, per eV and atom and averaged over about 0.1 eV, is highest (1.70) at −1.45 eV. Within 1.5 eV of the Fermi level it is lowest (0.37) at −0.05 eV.", "The remaining notes are on the crystal's structure and ground state.", "Another structure of this formula, one from OQMD in space group Fm-3m, lies 37 meV per atom below the crystal."]}, "run_times": {"this_property": ["Our DFT code, r²SCAN single point with density of states (4 atoms, 12×12×12 k-mesh, 22×22×22 k-mesh for the density of states): 35 s on 16 vCPUs (Intel Xeon)."]}}